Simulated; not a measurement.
{"formula": "Cs2P3", "space_group": "Fmmm", "property": "effective masses", "method": {"name": "r²SCAN+rVV10 without spin–orbit coupling or phonons, as the bare bands' conductivity masses, averaged over each edge's carriers at 300 K", "program": "The DFT code and BoltzTraP2 26.3.1", "known_error": "In our tests against HSE06 with spin–orbit coupling, r²SCAN's mean masses were 8% off for the electrons of 12 semiconductors and 13% off for the holes of nine, which were mostly too light."}, "notes": ["A carrier's mass is the harmonic mean over directions.", "The distance to the next band is the least at one k-point, among the states within 0.1 eV of the edge.", "Coordinates of k are in the reciprocal axes of the conventional cell."], "caution": "Some of these results are doubtful; see the notes after them.", "structure": {"cell": {"a": 9.389, "b": 9.996, "c": 14.922}, "sites": [["Cs", "8f", 0.25, 0.25, 0.25], ["Cs", "8h", 0, 0.2135, 0], ["P", "8i", 0, 0, 0.355], ["P", "16n", 0.1977, 0, 0.428]], "relaxed_in": "r²SCAN+rVV10", "starting_structure": "a measured one from the Crystallography Open Database"}, "values": {"electron_mass_mₑ": 0.64, "electron_masses_by_direction_mₑ": {"along c": 0.36, "along b": 0.74, "along a": 1.9}, "electron_density_of_states_mass_mₑ": 0.81, "effective_density_of_conduction_states_at_300_K_per_cm3": 1.8e+19, "conduction_bottom_at": "zone-boundary point k = (0, 1, 0)", "distance_to_the_next_conduction_band_eV": 0.43, "hole_mass_mₑ": 0.94, "hole_masses_by_direction_mₑ": {"along b": 0.58, "along c": 1.0, "along a": 2.1}, "hole_density_of_states_mass_mₑ": 1.0, "effective_density_of_valence_states_at_300_K_per_cm3": 2.6e+19, "valence_top_at": "zone-boundary point k = (0, 1, 0)", "distance_to_the_next_valence_band_eV": 0.55}, "ground_state": {"method": "r²SCAN+rVV10", "program": "dft", "energy_above_hull_meV_per_atom": 0, "magnetic_order": "none"}, "notes_on_the_results": {"notes": ["HSE06 puts the conduction bottom at zone-boundary point k = (1, 0, 0), so the electrons' masses may differ from these.", "The remaining notes are on the crystal's structure and ground state.", "At its size, the gap in r²SCAN+rVV10 is typically 20 to 40% too narrow, by our tests, and can be under half the real one."]}, "run_times": {"this_property": ["r²SCAN+rVV10 single point with band energies (10 atoms, 32 k-points, bands at 33 k-points): 13 s on 4 vCPUs (AMD EPYC).", "r²SCAN+rVV10 single point with band energies, 5 runs (10 atoms, 32 k-points): from 10 s (bands at 158 k-points) to 18 s (bands at 252 k-points) on 16 vCPUs (AMD EPYC), summing to 69 s.", "BoltzTraP2, band interpolation and Boltzmann transport (10 atoms, 4 bands, 589 irreducible k-points): 9 s on 4 vCPUs (Intel Xeon).", "Together these used 20 vCPU-minutes."]}}